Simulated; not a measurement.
{"formula": "Ti2V", "space_group": "Cmmm", "property": "orbital make-up of the electronic states", "method": {"name": "r²SCAN, with Löwdin's projections of the states", "program": "our DFT code", "known_error": "In our tests on 61 crystals, our DFT code and VASP agreed within 0.05 eV on a centre and 1 point on a share nine times in ten, but another choice of orbitals often changes a share by 10 to 60% of itself, and typically moves a centre by 0.1 eV, or by 0.3 for an early metal's d and 0.7 for a metal's p."}, "notes": ["Our DFT code projects the states on free atoms' orbitals, made orthogonal by Löwdin's method, and our own script averages over energy, so counts and shares are approximate.", "A shell's centre is the mean energy of the middle 80% of its filled states, over all its element's atoms, and its marks are the means around their 10% and 90% points. Its count includes its share of the bonds, so a formally empty shell has one too.", "Energies are from the Fermi level, and states are counted down to −17 eV. A shell may have gaps between its marks, so its centre is a mean and needn't be a level. Weight in a distant band can pull a mark far out, and the centre too.", "Densities of states are of both spins, and are converged to about 5%, except beside narrow peaks and in dips. Those at the Fermi level are averaged over about 0.1 eV, so beside a steep edge they take in its tail.", "The rest of the states lies in shells that aren't named, such as most elements' outer s, or in no orbital, as between the atoms. Most metals' empty p shells aren't projected on, so their neighbours' counts and shares take in part of that weight.", "The remaining notes are on the crystal's structure and ground state.", "r²SCAN can give a metal moments that are too large, or that the real one lacks, and can choose the wrong order.", "r²SCAN's large moments on V made several metals' volumes over 5% too large in our tests."], "caution": "The crystal's structure or ground state is in some doubt; see the notes after the results.", "values": {"filled_shells": {"Ti 3d": {"electrons_per_atom": 3.0, "centre_eV": -1.22, "lower_mark_eV": -2.5, "upper_mark_eV": -0.2}, "V 3d": {"electrons_per_atom": 3.9, "centre_eV": -1.41, "lower_mark_eV": -2.4, "upper_mark_eV": -0.5}}, "states_at_the_fermi_level_per_eV_per_atom": 1.18, "mean_states_per_eV_per_atom_in_ranges_from_the_fermi_level": {"−1.5 to 0 eV": 1.49, "−0.3 to 0 eV": 1.34, "0 to 0.3 eV": 1.1, "0 to 1.5 eV": 1.03}, "shares_at_the_fermi_level_percent": {"Ti 3d": 63, "V 3d": 20, "the rest": 17}, "states_at_the_fermi_level_per_eV_per_atom_of_its_element": {"Ti 3d": 1.11, "V 3d": 0.73}}, "structure": {"cell": {"a": 4.524, "b": 9.785, "c": 4.491}, "sites": [["Ti", "2a", 0, 0, 0], ["Ti", "2c", 0.5, 0, 0.5], ["Ti", "4i", 0, 0.3251, 0], ["V", "4j", 0, 0.1656, 0.5]], "relaxed_in": "r²SCAN", "starting_structure": "a calculated one from the Open Quantum Materials Database"}, "ground_state": {"method": "r²SCAN", "program": "our DFT code", "energy_above_hull_meV_per_atom": 43, "magnetic_order": "antiferromagnetic"}, "notes_on_the_results": {"notes": ["Within 1.5 eV of the Fermi level the density of states, per eV and atom and averaged over about 0.1 eV, is highest (1.98) at −1.10 eV. It stays above half of that from −2.33 to +1.18 eV, which reaches beyond those 1.5 eV. Within 1.5 eV of the Fermi level it is lowest (0.45) at +1.40 eV.", "The remaining notes are on the crystal's structure and ground state.", "The crystal's relaxation began in space group Pmmn with 12 atoms in the primitive cell, and ended within 0.03 Å of the higher symmetry of space group Cmmm."]}, "run_times": {"this_property": ["Our DFT code, r²SCAN single point with density of states (12 atoms, 256 k-points, 1,575-point k-mesh for the density of states, spin-polarised): 2.1 min on 16 vCPUs (AMD EPYC)."]}}